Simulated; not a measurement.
{"formula": "NaLaTi2O6", "space_group": "Pmn2_1", "property": "effective masses", "method": {"name": "r²SCAN without spin–orbit coupling or phonons, as the bare bands' conductivity masses, averaged over each edge's carriers at 300 K", "program": "The DFT code and BoltzTraP2 26.3.1", "known_error": "We have no test on bands as narrow as its holes', whose masses depend strongly on the functional, and whose real carriers often hop as small polarons, while in our tests the electrons' masses of 12 semiconductors were 8% off HSE06's."}, "notes": ["A carrier's mass is the harmonic mean over directions.", "The distance to the next band is the least at one k-point, among the states within 0.1 eV of the edge.", "Coordinates of k are in the reciprocal axes of the conventional cell.", "The remaining notes are on the crystal's structure and ground state.", "The gap in r²SCAN is typically 20 to 30% too narrow, by our tests."], "values": {"electron_mass_mₑ": 0.91, "electron_masses_by_direction_mₑ": {"along a": 0.57, "along b": 1.2, "along c": 1.4}, "electron_density_of_states_mass_mₑ": 1.9, "effective_density_of_conduction_states_at_300_K_per_cm3": 6.8e+19, "conduction_bottom_at": "Γ", "distance_to_the_next_conduction_band_eV": 0.01, "hole_mass_mₑ": 3.6, "hole_masses_by_direction_mₑ": {"along a": 3.2, "along c": 3.3, "along b": 4.4}, "hole_density_of_states_mass_mₑ": 7.7, "effective_density_of_valence_states_at_300_K_per_cm3": 5.4e+20, "valence_top_at": "zone-boundary point k = (0, 0.5, 0.5)", "distance_to_the_next_valence_band_eV": 0.0}, "structure": {"cell": {"a": 7.712, "b": 5.481, "c": 5.455}, "sites": [["Na", "2a", 0, 0.2332, 0], ["La", "2a", 0, 0.7258, 0.4937], ["Ti", "4b", 0.2481, 0.2456, 0.4925], ["O", "2a", 0, 0.2581, 0.5622], ["O", "2a", 0, 0.7585, 0.9439], ["O", "4b", 0.2199, 0.971, 0.2835], ["O", "4b", 0.2192, 0.4736, 0.2306]], "relaxed_in": "r²SCAN", "starting_structure": "a calculated one from the Alexandria database"}, "ground_state": {"method": "r²SCAN", "program": "dft", "energy_above_hull_meV_per_atom": 23, "magnetic_order": "none"}, "notes_on_the_results": {"notes": ["Two bands meet at the valence top, to within 5 meV.", "The remaining notes are on the crystal's structure and ground state.", "The crystal lies 23 meV per atom above another structure of this formula, one from our own calculations in space group Pmc2_1."]}, "run_times": {"this_property": ["r²SCAN single point with band energies, 6 runs (20 atoms, 36 k-points): from 10 s (bands at 50 k-points) to 67 s (bands at 320 k-points) on 16 vCPUs, summing to 3.1 min.", "r²SCAN single point with band energies (20 atoms, 36 k-points, bands at 1 k-point): 18 s on 4 vCPUs (Intel Xeon).", "BoltzTraP2, band interpolation and Boltzmann transport (20 atoms, 11 bands, 685 irreducible k-points): 19 s on 4 vCPUs (AMD EPYC).", "Together these used 52 vCPU-minutes."]}}